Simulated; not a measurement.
{"formula": "NaCm2F8", "space_group": "C2/m", "property": "magnetic ground state among collinear orders", "method": {"name": "r²SCAN", "program": "dft", "known_error": "On compounds of Ce, Yb and the actinides in our tests, it told rightly whether a magnet has a net moment or is an antiferromagnet in 29 of 41, and gave moments to 30 of 43 that have no magnetic order."}, "notes": ["The moments are spins alone, and a site's is that within a sphere whose radius is about 0.4 of its atom's shortest bond.", "A label such as F1 counts that element's sites, in the structure's order.", "The values with spin–orbit coupling rest on a further run, with no atom moved and the spins started along c. All the others leave it out.", "The polarisation is averaged over about 0.1 eV.", "Nearly all the compounds of Cm from which the hull is built are copies of like elements' compounds, so a missing competing phase is likelier than usual.", "A partly filled 5f shell has several states in r²SCAN, and a calculation can end in one that is up to 0.1 eV per atom above the lowest, with another gap and another ranking of the magnetic orders.", "The moments on curium are the spins alone, without the orbital moment, which opposes the spin and is usually as large or larger. The real moments on curium, and their order, may be quite different, or they may vanish.", "r²SCAN can choose the wrong magnetic order in a metal."], "caution": "Some of these results are doubtful; see the notes after them.", "values": {"magnetic_order": "ferromagnetic", "kind_of_order_is_decided_in_this_method": false, "net_moment_μB_per_formula_unit": 13.0, "magnetisation_T": 1.0, "site_moments_μB": {"Cm": 6.05, "F1": -0.03, "F2": -0.05}, "spin_polarisation_at_fermi_level_percent": 100, "whole_band_gap_of_the_insulating_spin_eV": 5.19, "with_spin_orbit": {"sizes_of_spin_moments_μB": {"Cm": 5.84}, "net_spin_moment_μB_per_formula_unit": 12.65}, "without_it_on_the_same_k_points": {"sizes_of_spin_moments_μB": {"Cm": 6.05}, "net_spin_moment_μB_per_formula_unit": 13.0}, "list_of_orders": [{"order": "parallel spins", "energy_meV_per_magnetic_atom": 0}, {"order": "spins opposed in half of the Cm–Cm pairs at 3.90 Å and none at 4.22 Å", "energy_meV_per_magnetic_atom": 1.8}, {"order": "spins opposed in all of the Cm–Cm pairs at 3.90 Å and none at 4.22 Å", "energy_meV_per_magnetic_atom": 3.7}, {"order": "spins opposed in 1/4 of the Cm–Cm pairs at 3.90 Å and half at 4.22 Å", "energy_meV_per_magnetic_atom": 10.6}]}, "structure": {"cell": {"a": 10.864, "b": 7.288, "c": 4.069, "beta": 109.58}, "sites": [["Na", "2a", 0, 0, 0], ["Cm", "4i", 0.3175, 0, 0.5793], ["F", "4i", 0.2102, 0, 0.9779], ["F", "4i", 0.4408, 0, 0.1942], ["F", "8j", 0.1303, 0.1974, 0.3965]], "relaxed_in": "r²SCAN", "starting_structure": "a guess, made by putting other elements into another crystal's structure, with its cell estimated from like compounds, by learned potentials and a fit to DFT's volumes"}, "ground_state": {"method": "r²SCAN", "program": "dft", "energy_above_hull_meV_per_atom": 0}, "notes_on_the_results": {"notes": ["By their coarse meshes of k-points, the list's energies can be several meV off.", "The magnetic order is undecided, since the lowest states are too close to rank with confidence. One of them has opposed spins and no net moment, and the values are for another.", "This is the lowest state found from 13 collinear starts. The list's distances and energies, per Cm, are from rougher runs with fewer k-points, on the structure relaxed from parallel spins. With the full k-points, and relaxed only where that promised a gain, the best other state lies 2.0 meV per Cm higher. The list leaves out further states, from +19.1 up.", "The ground state's Fermi level lies about 0.4 eV below a gap of about 3.4 eV, with 1 hole between them for every 11 atoms. It is a half-metal, with its gap in the minority spin. r²SCAN puts the filled 5f levels of curium too high and the empty ones too low, which can close a gap, and then makes its magnetic order and spin polarisation unreliable. Such salts are usually insulators, so the real crystal may well have a gap.", "Spin–orbit coupling takes the ground state's density of states at the Fermi level from 0.25 to 0.66 per eV per atom. So large a change may come from a sharp peak, and is then unreliable."]}}